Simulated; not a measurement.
{"formula": "Ba2Ca2BiSbSe", "space_group": "I4mm", "property": "electronic permittivity and Born charges", "method": {"name": "HSE06 perturbation theory, with the ions held, on the structure from r²SCAN+rVV10", "program": "dft", "known_error": "In our tests of HSE06 on 19 crystals without moments, the electronic permittivity was typically 2% from the measured one, and at worst 35% too low."}, "notes": ["The structure's stability wasn't tested in HSE06.", "The remaining notes are on the crystal's structure and ground state.", "The ground state's two gaps alone don't show whether spin–orbit coupling has inverted the bands.", "Without spin–orbit coupling, the gap in r²SCAN+rVV10 of a compound of Pb, Bi or Po can be far wider than the real one, as it is in PbTe and Bi₂Te₃.", "With spin–orbit coupling a gap in r²SCAN+rVV10 is usually too narrow, unless the bands are inverted, so it needn't be nearer the real one than the gap without."], "caution": "Some of these results are doubtful; see the notes after them.", "structure": {"cell": {"a": 5.356, "c": 18.148}, "sites": [["Ba", "2a", 0, 0, 0], ["Ba", "2a", 0, 0, 0.3531], ["Ca", "4b", 0, 0.5, 0.1739], ["Bi", "2a", 0, 0, 0.8029], ["Sb", "2a", 0, 0, 0.5504], ["Se", "2a", 0, 0, 0.1766]], "relaxed_in": "r²SCAN+rVV10", "starting_structure": "a calculated one from the Open Quantum Materials Database"}, "values": {"electronic_permittivity": null, "refractive_index": null, "principal_refractive_indices": null, "birefringence": null, "reflectance_below_the_gap": null, "electronic_polarisability_Å3_per_formula_unit": null, "electronic_permittivity_tensor": null, "born_charges_e": null}, "ground_state": {"method": "r²SCAN+rVV10", "program": "dft", "energy_above_hull_meV_per_atom": 55, "magnetic_order": "none"}, "notes_on_the_results": {"notes": ["Those differ slightly, which adds to the error of any difference between the runs, and can by itself fail a check.", "The numbers that follow are only as calculated, and are too unsure to count as results. The response to a field didn't converge with the k-points of our usual mesh, and no finer one was run.", "Electronic permittivity ε∞, with the ions held: 8.59 in the plane of a and b and 7.84 along c, with a mean of 8.34. Well below the gap and above the vibrations, the mean gives a refractive index of 2.888, and the birefringence is 0.131, with the lower index for a field along c.", "Born charges in e, as means over directions: Ba1 +2.62, Ba2 +2.59, Ca +2.35 (principal values +1.98, +2.15 and +2.91), Bi −3.39, Sb −3.55, Se −2.97 (principal values −3.13, −3.13 and −2.65).", "Where the gap without exact exchange is narrow or closed, as it is here, HSE06's electronic permittivity can be far off.", "Spin–orbit coupling may invert the bands, and these values, which leave it out, could then be far off."]}, "run_times": {"this_property": ["HSE06 single point (7 atoms, 32 k-points): 35 s on 16 vCPUs (Intel Xeon).", "HSE06 DFPT permittivity and Born charges with their ground state (7 atoms, 32 k-points): 7.3 min on 32 vCPUs (Intel Xeon).", "r²SCAN DFPT permittivity and Born charges with their ground state (7 atoms, 32 k-points): 4.2 min on 4 vCPUs (Intel Xeon).", "r²SCAN DFPT permittivity and Born charges with their ground state (7 atoms, 100 k-points, 8×8×8 k-mesh for the density and further k-points of its own for the field's response): 59 s on 16 vCPUs (Intel Xeon).", "Together these used 4.6 vCPU-hours."]}}